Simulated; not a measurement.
{"material": "amorphous Nb₆₁Zr₃₉ oxide", "family": "optical oxide films and glasses", "design": {"base": "Nb", "second": "Zr", "second_percent": 39, "third": null, "third_percent": 0, "fourth": null, "fourth_percent": 0}, "nominal_atomic_percent": {"Nb": 18.46, "O": 69.74, "Zr": 11.8}, "method": "One cell of this glass, which learned potentials quenched from the melt and DFT then relaxed. One cell's values scatter about the glass's. Springs kept the hot anions from pairing. So fast a quench leaves more disorder than a real glass has, and the composition may really crystallise or unmix. VASP then calculated the cells in r²SCAN+rVV10 at one k-point, without spin. A cell counts as relaxed if no force is over 0.15 eV/Å. A learned potential proposes how the ions follow a strain or a field, and directions in which it slides are pinned. That can leave one cell's modulus a fifth too high. The moduli are Voigt's averages, an upper bound. Neighbours are counted within 1.32 times the cation's usual distance to its three nearest anions, and their means are over the cations. The mean bond length averages each kind of bond's median. The formation energy is from the elements' crystals and molecules, whose runs had their own cutoff and k-meshes, with no correction. The electrons' responses are plain r²SCAN's. The spectrum is of independent electrons on a finer mesh, with the empty bands raised by HSE06's shift. Tauc's line is fitted where α is 30,000 to 200,000 per cm, and no gap is given where it ends well below the cells' lowest transitions. The index is at 633 nm, from ε∞ in a finite field, with that spectrum's dispersion.", "check_against_measurements": {"summary": "Against measurements on dense films and bulk glasses of oxides and oxynitrides, this method's mean error, and its root-mean-square error in a change, were: density 1% low and 5% (45 cases); Young's modulus 18% low and 21% (29 cases); index 1% high and 3% (34 cases); dielectric constant κ 3% low and 37% (76 cases); Tauc gap 13% low and 23% (31 cases, and 1 with no value). Over amorphous materials of all sorts, they were 1% high and 2% for 50 bond lengths, and 1% high and 13% for 53 coordination numbers. No formation energy or thermal conductivity was compared.", "properties": {"density": {"bar": "met", "least_change_taken_as_resolved": "12%"}, "Young's modulus": {"bar": "missed, with an error in a change of 21% (23% among films), against a bar of 11% and 64% for predicting no change", "least_change_taken_as_resolved": "26%"}, "refractive index": {"bar": "missed, with an error in a change of 4.1% among films, against a bar of 3.5% and 19% for predicting no change", "least_change_taken_as_resolved": "7%"}, "dielectric constant κ": {"bar": "missed, with an error in a change of 37% (45% among films), against a bar of 15% and 90% for predicting no change", "least_change_taken_as_resolved": "57%"}, "Tauc gap": {"bar": "missed, with an error in a change of 23%, against a bar of 9% and 39% for predicting no change", "least_change_taken_as_resolved": "26%"}, "mean bond length": {"bar": "missed, with an error in a change of 2.7% among films, against a bar of 2% and 22% for predicting no change", "least_change_taken_as_resolved": "4%"}, "mean coordination number": {"bar": "missed, with an error in a change of 13% (15% among films), against a bar of 10% and 69% for predicting no change", "least_change_taken_as_resolved": "17%"}}}, "known_limit": "In the comparison with measurements, five of nine films with much La or Zr had a calculated κ of 1.6 to 1.8 times the measured one, though two of LaLuO₃ had a third too little. So a rise in κ that comes from adding either may not be real.", "atoms_in_the_cell": {"Nb": 18, "O": 69, "Zr": 12}, "density_g_per_cm3": 4.842, "youngs_modulus_gpa": 104.917, "mean_coordination": 6.1, "mean_bond_length_angstrom": 2.047, "formation_energy_ev_per_atom": -3.145, "static_dielectric_constant": 23.641, "refractive_index": 2.204, "tauc_gap_ev": 4.157, "bulk_modulus_gpa": 75.368, "shear_modulus_gpa": 41.371, "electronic_dielectric_constant": 4.625, "hse06_gap_between_levels_at_gamma_ev": 4.078, "failures": [], "structure_from_the_learned_potential": {"cubic_cell_side_angstrom": 10.992, "positions_angstrom": {"Nb": [[0.309, 4.724, 6.934], [6.17, 2.906, 0.73], [7.759, 0.421, 9.729], [8.119, 5.667, 7.047], [5.246, 5.595, 4.988], [9.707, 0.232, 1.952], [2.693, 8.065, 1.897], [4.892, 0.423, 7.951], [10.392, 1.487, 8.329], [9.241, 4.104, 10.217], [4.298, 6.108, 9.579], [8.798, 9.511, 4.461], [6.001, 8.11, 2.838], [10.872, 8.72, 10.975], [2.082, 0.716, 2.744], [6.374, 0.249, 3.412], [9.723, 2.933, 3.967], [2.31, 7.086, 6.821]], "O": [[9.99, 4.611, 8.469], [3.093, 9.268, 0.294], [2.269, 6.37, 2.681], [3.304, 7.298, 8.481], [3.022, 2.6, 6.033], [5.581, 3.848, 5.503], [7.984, 10.437, 2.628], [7.877, 0.026, 4.989], [7.413, 4.035, 7.611], [3.054, 1.058, 8.437], [2.293, 4.008, 1.762], [4.483, 10.37, 9.547], [5.314, 4.564, 0.167], [2.232, 9.726, 2.771], [4.449, 10.514, 6.462], [0.38, 3.618, 5.346], [5.659, 6.148, 3.164], [9.798, 5.715, 6.178], [4.967, 3.362, 2.338], [4.427, 7.414, 1.331], [1.993, 5.011, 7.736], [9.005, 1.907, 2.555], [7.054, 9.698, 10.079], [0.721, 1.321, 9.947], [0.159, 10.359, 0.801], [5.456, 9.855, 1.895], [2.45, 8.691, 5.967], [9.175, 1.985, 7.028], [9.754, 8.289, 9.363], [2.164, 2.424, 3.724], [6.368, 1.405, 1.958], [2.718, 0.991, 0.909], [0.464, 1.443, 2.059], [0.815, 2.762, 7.629], [9.288, 8.305, 0.796], [1.073, 7.631, 0.851], [6.894, 0.568, 7.866], [3.981, 8.125, 3.583], [10.541, 1.402, 4.641], [0.592, 7.397, 7.537], [6.027, 1.583, 4.792], [7.71, 8.081, 3.805], [6.819, 7.903, 1.155], [10.633, 4.317, 3.039], [3.652, 4.659, 4.015], [2.778, 3.187, 9.995], [10.273, 9.938, 3.341], [5.731, 7.352, 9.924], [6.266, 1.63, 10.265], [8.744, 0.35, 0.349], [0.39, 0.184, 7.193], [1.413, 5.883, 5.463], [8.253, 3.384, 4.97], [8.527, 5.757, 10.624], [7.876, 3.488, 0.642], [4.105, 0.658, 3.48], [1.055, 9.526, 9.383], [3.1, 5.837, 10.922], [4.576, 4.717, 8.42], [1.967, 0.082, 4.741], [9.588, 8.979, 6.075], [8.952, 2.229, 9.573], [5.134, 2.269, 7.541], [5.736, 9.607, 4.305], [7.861, 6.93, 8.297], [10.787, 3.934, 0.116], [9.379, 10.794, 8.731], [6.898, 6.225, 5.729], [4.095, 6.46, 6.073]], "Zr": [[4.03, 5.137, 1.743], [3.624, 9.78, 4.676], [4.265, 2.649, 4.305], [7.943, 7.631, 10.326], [7.155, 2.358, 6.481], [5.167, 9.072, 0.058], [1.206, 1.608, 5.776], [2.351, 10.904, 10.062], [10.659, 9.21, 7.768], [3.24, 3.213, 8.047], [1.519, 4.69, 3.683], [1.479, 2.791, 0.348]]}}, "structure_relaxed_by_dft": {"cubic_cell_side_angstrom": 10.99, "positions_angstrom": {"Nb": [[0.311, 4.745, 6.932], [6.158, 2.917, 0.723], [7.756, 0.43, 9.715], [8.151, 5.623, 7.045], [5.257, 5.585, 4.993], [9.698, 0.198, 1.939], [2.68, 8.073, 1.891], [4.88, 0.412, 7.956], [10.392, 1.494, 8.34], [9.225, 4.128, 10.211], [4.322, 6.075, 9.61], [8.798, 9.495, 4.459], [6.02, 8.112, 2.83], [10.886, 8.731, 10.954], [2.061, 0.707, 2.756], [6.387, 0.251, 3.387], [9.724, 2.915, 3.97], [2.337, 7.082, 6.849]], "O": [[9.923, 4.639, 8.423], [3.078, 9.275, 0.295], [2.277, 6.373, 2.69], [3.325, 7.271, 8.504], [3.035, 2.594, 6.036], [5.569, 3.829, 5.502], [7.971, 10.379, 2.61], [7.898, 0.034, 4.967], [7.391, 4.01, 7.62], [3.028, 1.033, 8.387], [2.297, 4.005, 1.773], [4.469, 10.392, 9.562], [5.328, 4.602, 0.167], [2.186, 9.722, 2.768], [4.492, 10.51, 6.442], [0.384, 3.623, 5.352], [5.645, 6.156, 3.166], [9.808, 5.71, 6.129], [4.977, 3.377, 2.334], [4.412, 7.408, 1.305], [2.01, 5.009, 7.735], [8.974, 1.851, 2.596], [7.042, 9.707, 10.059], [0.709, 1.334, 9.957], [0.187, 10.371, 0.792], [5.46, 9.866, 1.873], [2.456, 8.712, 6.019], [9.164, 1.974, 7.043], [9.766, 8.278, 9.342], [2.143, 2.421, 3.731], [6.366, 1.422, 1.938], [2.702, 1.008, 0.928], [0.438, 1.456, 2.063], [0.803, 2.784, 7.643], [9.272, 8.417, 0.769], [1.053, 7.628, 0.872], [6.893, 0.565, 7.872], [3.979, 8.154, 3.551], [10.55, 1.397, 4.668], [0.588, 7.355, 7.543], [6.028, 1.581, 4.77], [7.689, 8.057, 3.832], [6.825, 7.909, 1.149], [10.641, 4.276, 3.028], [3.647, 4.654, 4.023], [2.806, 3.125, 10.008], [10.285, 9.956, 3.359], [5.741, 7.353, 9.916], [6.266, 1.636, 10.258], [8.727, 0.362, 0.349], [0.399, 0.193, 7.205], [1.429, 5.886, 5.478], [8.266, 3.389, 4.99], [8.55, 5.789, 10.654], [7.87, 3.491, 0.619], [4.087, 0.655, 3.458], [1.068, 9.529, 9.38], [3.081, 5.801, 10.917], [4.587, 4.707, 8.419], [1.973, 0.081, 4.746], [9.572, 8.976, 6.084], [8.964, 2.24, 9.58], [5.126, 2.255, 7.552], [5.74, 9.623, 4.283], [7.884, 6.89, 8.293], [10.804, 3.976, 0.058], [9.395, 10.794, 8.756], [6.898, 6.184, 5.748], [4.086, 6.471, 6.05]], "Zr": [[4.022, 5.158, 1.756], [3.616, 9.782, 4.69], [4.258, 2.644, 4.292], [7.943, 7.653, 10.303], [7.146, 2.343, 6.476], [5.16, 9.071, 0.048], [1.216, 1.609, 5.794], [2.344, 10.927, 10.07], [10.68, 9.197, 7.755], [3.239, 3.211, 8.048], [1.516, 4.703, 3.701], [1.471, 2.81, 0.368]]}}, "run_times": ["melt and quench on the learned potential PET-MAD-S 1.6 (with VASP's single points, to correct its pressure), 6 runs (96 to 99 atoms): 4,766 to 8,952 s each on 4 vCPUs (AMD EPYC).", "r²SCAN+rVV10 relaxation in VASP, 6 runs (96 to 99 atoms): 384 to 1,068 s each on 16 vCPUs (AMD EPYC, Intel Xeon).", "r²SCAN response to a field in VASP, 4 runs (96 to 99 atoms): 1,872 to 4,065 s each on 16 vCPUs (AMD EPYC, Intel Xeon).", "r²SCAN+rVV10 force constants in VASP, 4 runs (96 to 99 atoms): 506 to 781 s each on 16 vCPUs (AMD EPYC).", "r²SCAN+rVV10 elastic constants in VASP, 6 runs (96 to 99 atoms): 842 to 1,582 s each on 16 vCPUs (AMD EPYC, Intel Xeon).", "HSE06 levels in VASP, 4 runs (96 to 99 atoms): 172 to 294 s each on 16 vCPUs (AMD EPYC, Intel Xeon).", "r²SCAN optical spectrum in VASP, 4 runs (96 to 99 atoms): 687 to 1,257 s each on 16 vCPUs (AMD EPYC, Intel Xeon)."]}